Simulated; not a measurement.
{"formula": "CaAuSi", "space_group": "Imm2", "property": "surface energy and work function", "of": {"face": "(1 0 1)", "terminations": ["Ca, with 2 Si at 1.12 Å beneath it as cut", "Ca, with 2 Au at 1.15 Å beneath it as cut"]}, "method": {"name": "r²SCAN on a slab", "program": "dft", "known_error": "In our r²SCAN tests, work functions were 0.2 eV too low on average and up to 0.7 (37 faces of 16 crystals), and five elements' mean surface energies within 21% of measurement; compounds' are untested."}, "notes": ["The surface stress is rough: in our test on one face of a metal, it went from 0.8 to 1.9 N/m with the mesh and the thickness.", "The cut breaks 19.2 Ca–Au (3.12 to 3.26 Å), 19.2 Ca–Si (3.01 to 3.33 Å), 6.4 Au–Si (2.58 Å) and 6.4 Ca–Ca (3.59 Å) bonds per nm², for the two new faces together.", "The slab's two sides differ, so its energy and stress are their means, and any pair of numbers is in the order of the terminations.", "The slab is bare and stoichiometric. A learned potential (PET-OMat) chose its cut and starting positions, from which r²SCAN relaxed it, with its middle held. A reconstruction may have been missed, and no other thickness was tried.", "The values leave out spin–orbit coupling."], "values": {"mean_surface_energy_J_per_m2": 1.2, "work_function_eV": [2.24, 2.45], "mean_tensile_surface_stress_averaged_over_directions_N_per_m": 0.5, "outer_atoms_move_out_from_slab_middle_A": [{"Ca": -0.12}, {"Ca": -0.24}]}, "structure": {"cell": {"a": 4.445, "b": 7.085, "c": 7.632}, "sites": [["Ca", "2a", 0, 0, 0], ["Ca", "2b", 0, 0.5, 0.0755], ["Au", "4d", 0, 0.2221, 0.3745], ["Si", "4d", 0, 0.3207, 0.7071]], "relaxed_in": "r²SCAN", "starting_structure": "a calculated one from the Open Quantum Materials Database", "slab": {"atoms": 24, "thickness_A": 15.4, "surface_cell": {"a": 5.66, "b": 5.66, "gamma": 102.5}}}, "ground_state": {"method": "r²SCAN", "program": "dft", "energy_above_hull_meV_per_atom": 0, "magnetic_order": "none"}, "notes_on_the_results": {"notes": ["Another cut of this face gives 1.19 J/m², as the mean of its two sides."]}, "run_times": {"this_property": ["The learned potential PET-OMat, first guess at the structure, which DFT may not use (6 atoms): 11 s on 4 vCPUs (Intel Xeon).", "The learned potential PET-OMat, screening and relaxations of candidate slabs, 3 runs (at most 112 atoms): from 39 s (1 face) to 1.8 min (12 faces) on 16 vCPUs, summing to 3.1 min.", "r²SCAN relaxation in a fixed cell, 5 runs (cell with vacuum): from 24 s (24 atoms, 49 k-points, 4 steps) to 5.0 min (48 atoms, 28 k-points, 5 steps) on 16 vCPUs, summing to 7.9 min.", "r²SCAN single point, 10 runs: from 18 s (6 atoms, 13×13×13 k-mesh) to 2.9 min (48 atoms, 50 k-points, cell with vacuum) on 16 vCPUs, summing to 9.6 min.", "Together these used 5.5 vCPU-hours.", "These runs were for 5 cuts of its faces together."]}}